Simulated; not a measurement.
{"material": "amorphous SiO₂/largely crystalline HfO₂ with an oxide layer of 50% Sm and 50% V", "family": "dipole layers between amorphous silica and largely crystalline hafnia", "design": {"dopant": "Sm", "codopant": "V", "share": 50}, "added_cations_1e14_per_cm2": {"Sm": 3.63, "V": 3.63}, "method": "Learned potentials made this structure. NEP89 quenched the two films, and PET-MAD relaxed them, and then, with every mass set to 25 u, melted the middle of the stack at 5000 K, held it at 3200 K for 4.5 ps, cooled it to 1400 K in 9 ps and then to 100 K, and relaxed it. r²SCAN in our DFT code at 500 eV (PAW, Γ point, dipole correction) then relaxed it for up to 12 steps, towards 0.12 eV/Å. Atoms tagged 0 stayed where the potentials put them, and those tagged 2 moved as one body. The undoped stacks' and crystalline oxides' values were calculated beforehand in our DFT code, with the same PAW files. A threshold shift is the vacuum step of a blank, which is the same stack with a layer of HfO₂, less this stack's. The learned potential is poor for open 4f shells, so it melted Y in place of Sm, and only the DFT relaxation tells the two apart. There Sm is trivalent, with its 4f electrons held in the core, so their levels are left out of the gap.", "check_against_measurements": "This method missed its check: for six elements, differences between mean shifts were 0.32 V off, where 0.25 was allowed and predicting no change gives 0.44. That supports a large change's direction, and not its size. The other quantities are unchecked. No measured shift was compared for Sm. No measured shift was compared for V.", "limits": "There is no silicon channel, gate metal or fixed charge, and the layer was put at the interface by hand. The potentials have no explicit long-range electrostatics. PET-MAD's energies favour large dipoles more than r²SCAN's do, so it probably exaggerates differences between layers. The slab's free faces can set its gap. The melt's height is fixed by an assumed volume for each oxide, which the added thickness mostly repeats.", "note": "This is one small glass. Its step scatters from glass to glass by 0.6 to 1.2 V, depending on the layer, so only the mean of many is a prediction. A state's shares are as our DFT code divides it among the atoms, and another division would give other shares.", "caution": "Some of these results are doubtful; see the notes after them.", "zero_of_the_shifts": "The blank only adds HfO₂ to HfO₂, which should shift nothing, yet its vacuum step lies 0.26 ± 0.05 V from that of the stack with no layer, for an unknown cause. So the zero of these shifts is unsure by about that much, and those from the blank were mostly more negative than the measured ones. This layer's mean shift is negative from the blank and positive from the stack with no layer, so the calculation doesn't show which way it moves a threshold.", "threshold_shift_of_all_cells_V": {"mean": -0.241, "standard_error": 0.066, "cells": 127, "mean_from_the_stack_with_no_layer": 0.026}, "r2SCAN": {"vacuum_step_hafnia_less_silica_eV": 0.604, "slab_gap_eV": 2.548, "highest_filled_state_shares": {"O": 0.95, "Si": 0.0, "Hf": 0.05, "Sm": 0.0, "V": 0.0}, "lowest_empty_state_shares": {"O": 0.28, "Si": 0.0, "Hf": 0.01, "Sm": 0.01, "V": 0.7}, "threshold_shift_V": -2.163, "largest_force_left_eV_per_angstrom": 0.091, "dopants": {"Sm": {"effective_coordination_number": 5.99, "oxygen_bond_angstrom": 2.365, "share_of_its_oxygens_on_Si": 0.29, "share_of_its_oxygens_on_Hf": 0.42}, "V": {"effective_coordination_number": 3.88, "oxygen_bond_angstrom": 1.725, "share_of_its_oxygens_on_Si": 0.19, "share_of_its_oxygens_on_Hf": 0.38}}, "Si_O_Si_bridges": 44, "oxygens_on_one_Si": 7, "O_O_bonds": 0}, "structure_from_the_learned_potentials": {"cell_angstrom": [10.5, 10.5, 30.0], "elements": "O O Si O O O O Si Si O O Si O O O Si O O Si Si Si O O Si O O O Si O O Si Si O O O O O Si Si O O O Si Si O O Si O O Si O O O O O O O O O Si O Si Si O O O O Si Si O O Si O Hf O Hf O Hf Hf O O Hf Hf O O O O Hf O O O O O O O Hf O Hf O Hf O Hf O O Hf O O Hf O O O Hf O Hf O O O O O Hf O O O Hf O O O O Hf Hf O Hf Hf Hf O O O Hf O O O O O Hf Sm O Sm Sm V O V O O V O O O O V Sm O O O O O O O O", "tags": "011101000101001110010010000011001100010010101110111010100001101011110111112211121121222211222112111112122111222222221111121112121221121222211222111111111111111111111111", "positions_angstrom": [[2.293, 9.936, 7.373], [7.914, 0.497, 10.032], [7.164, 7.562, 14.701], [3.062, 4.897, 11.2], [10.026, 10.475, 7.578], [7.625, 6.169, 10.539], [7.614, 9.796, 6.269], [3.198, 8.731, 6.778], [0.568, 2.601, 8.846], [2.201, 1.615, 14.574], [9.346, 1.275, 5.481], [2.34, 1.622, 12.981], [1.461, 1.271, 8.854], [9.196, 4.045, 5.613], [6.068, 3.049, 11.894], [6.175, 6.383, 9.937], [9.437, 6.982, 12.131], [6.15, 9.936, 8.425], [1.002, 10.329, 8.272], [7.479, 3.132, 12.745], [3.392, 6.002, 7.655], [3.493, 7.612, 7.931], [8.316, 4.664, 18.881], [0.441, 7.893, 5.978], [5.853, 1.203, 6.463], [0.282, 7.858, 7.62], [1.754, 5.787, 7.721], [6.083, 5.442, 6.92], [5.627, 7.919, 14.785], [5.414, 0.612, 10.895], [0.398, 6.431, 8.43], [9.341, 2.633, 6.402], [8.199, 4.569, 12.48], [3.897, 2.668, 10.285], [2.081, 8.043, 5.706], [0.166, 2.857, 7.304], [4.703, 9.292, 6.297], [3.086, 3.996, 9.861], [6.062, 10.117, 6.808], [10.09, 9.16, 5.397], [2.583, 7.728, 17.023], [6.029, 2.026, 8.924], [2.181, 4.509, 12.54], [9.2, 10.286, 6.173], [1.068, 9.492, 9.68], [1.543, 3.742, 9.43], [0.942, 9.838, 11.27], [9.614, 5.577, 7.834], [10.019, 0.09, 11.444], [4.853, 2.051, 11.446], [9.815, 2.338, 9.866], [6.267, 6.156, 8.363], [3.177, 4.614, 13.788], [4.55, 5.86, 6.453], [1.976, 0.324, 12.062], [10.116, 6.56, 5.466], [7.469, 5.895, 6.147], [5.995, 3.833, 6.924], [8.076, 2.392, 7.381], [6.377, 0.574, 9.587], [8.309, 8.754, 14.727], [9.087, 5.544, 6.258], [9.082, 1.264, 10.859], [3.85, 4.76, 8.624], [1.076, 8.351, 11.93], [1.054, 5.67, 12.485], [5.051, 6.741, 10.916], [0.454, 6.888, 11.624], [6.465, 2.39, 7.406], [8.456, 2.01, 12.139], [0.469, 6.553, 10.017], [8.103, 6.124, 12.119], [8.197, 2.131, 18.921], [8.13, 0.766, 20.494], [4.652, 0.537, 22.594], [8.144, 1.799, 24.172], [9.759, 0.528, 16.112], [1.041, 5.965, 20.402], [2.785, 3.4, 18.969], [6.39, 2.95, 24.601], [9.806, 7.182, 20.875], [6.424, 8.599, 19.233], [9.89, 4.384, 23.07], [6.441, 4.617, 20.796], [4.651, 5.787, 22.588], [9.897, 0.508, 24.547], [1.14, 0.542, 22.589], [4.646, 7.046, 24.17], [9.872, 4.592, 20.93], [8.101, 7.293, 18.821], [9.899, 8.2, 24.599], [8.147, 8.515, 22.786], [4.648, 8.514, 22.781], [4.638, 9.758, 19.211], [4.602, 4.391, 18.991], [4.644, 1.799, 24.172], [8.811, 4.213, 16.151], [4.598, 5.972, 20.348], [2.962, 1.902, 20.299], [6.488, 3.322, 19.111], [0.922, 1.896, 18.675], [1.141, 1.799, 24.171], [1.139, 9.618, 18.963], [1.141, 3.266, 22.78], [1.143, 7.05, 24.166], [2.733, 7.151, 20.262], [0.554, 6.478, 15.646], [9.881, 3.216, 19.367], [6.4, 0.508, 24.544], [4.644, 3.261, 22.778], [2.893, 5.757, 24.532], [9.896, 9.636, 23.073], [8.139, 5.792, 22.589], [2.892, 4.38, 23.067], [8.141, 3.265, 22.782], [1.135, 5.79, 22.586], [7.097, 6.877, 13.126], [2.834, 4.684, 20.864], [6.377, 7.142, 20.721], [9.83, 8.558, 19.338], [6.421, 9.896, 20.94], [2.894, 8.197, 24.598], [4.779, 7.311, 18.791], [4.672, 0.758, 20.517], [1.048, 4.453, 18.935], [6.394, 5.757, 24.546], [6.353, 3.676, 16.912], [6.394, 8.198, 24.603], [3.029, 8.57, 18.822], [6.399, 9.632, 23.075], [8.152, 0.541, 22.591], [1.187, 0.607, 20.422], [8.102, 6.01, 20.481], [6.392, 4.384, 23.072], [9.948, 1.871, 20.807], [9.891, 2.951, 24.599], [2.894, 0.507, 24.54], [8.145, 7.047, 24.174], [2.893, 2.948, 24.598], [3.248, 10.346, 17.242], [9.961, 9.896, 20.942], [1.146, 8.516, 22.776], [9.89, 5.758, 24.542], [2.897, 9.632, 23.073], [4.203, 3.172, 15.257], [2.877, 2.935, 17.0], [9.403, 6.138, 17.164], [1.549, 1.076, 16.615], [9.668, 9.431, 15.715], [2.806, 7.36, 14.281], [4.967, 0.366, 17.253], [3.977, 1.852, 12.798], [9.587, 8.55, 17.125], [7.208, 4.321, 15.608], [1.609, 2.98, 12.386], [5.113, 1.229, 15.837], [8.172, 9.812, 19.122], [6.138, 9.653, 17.269], [1.752, 7.639, 15.543], [4.67, 6.466, 13.504], [5.632, 4.928, 14.739], [0.406, 6.915, 18.686], [5.162, 1.683, 18.531], [7.256, 2.983, 14.333], [7.676, 6.354, 15.694], [0.874, 9.231, 15.221], [6.374, 1.957, 20.692], [2.862, 9.945, 20.956]]}, "structure_after_r2SCAN": {"cell_angstrom": [10.5, 10.5, 30.0], "elements": "O O Si O O O O Si Si O O Si O O O Si O O Si Si Si O O Si O O O Si O O Si Si O O O O O Si Si O O O Si Si O O Si O O Si O O O O O O O O O Si O Si Si O O O O Si Si O O Si O Hf O Hf O Hf Hf O O Hf Hf O O O O Hf O O O O O O O Hf O Hf O Hf O Hf O O Hf O O Hf O O O Hf O Hf O O O O O Hf O O O Hf O O O O Hf Hf O Hf Hf Hf O O O Hf O O O O O Hf Sm O Sm Sm V O V O O V O O O O V Sm O O O O O O O O", "tags": "011101000101001110010010000011001100010010101110111010100001101011110111112211121121222211222112111112122111222222221111121112121221121222211222111111111111111111111111", "positions_angstrom": [[2.293, 9.936, 7.373], [7.909, 0.481, 10.004], [6.857, 7.479, 14.571], [3.002, 4.858, 11.218], [10.026, 10.475, 7.578], [7.492, 5.987, 10.554], [7.614, 9.796, 6.269], [3.198, 8.731, 6.778], [0.568, 2.601, 8.846], [2.021, 1.504, 14.409], [9.346, 1.275, 5.481], [2.265, 1.537, 12.85], [1.461, 1.271, 8.854], [9.196, 4.045, 5.613], [6.032, 3.039, 11.747], [6.093, 6.338, 9.924], [9.281, 6.956, 12.089], [6.15, 9.936, 8.425], [1.002, 10.329, 8.272], [7.38, 3.076, 12.702], [3.392, 6.002, 7.655], [3.493, 7.612, 7.931], [7.858, 4.584, 18.654], [0.441, 7.893, 5.978], [5.853, 1.203, 6.463], [0.282, 7.858, 7.62], [1.754, 5.787, 7.721], [6.083, 5.442, 6.92], [5.319, 7.812, 14.65], [5.373, 0.584, 10.862], [0.398, 6.431, 8.43], [9.341, 2.633, 6.402], [8.121, 4.524, 12.57], [3.858, 2.647, 10.209], [2.081, 8.043, 5.706], [0.166, 2.857, 7.304], [4.703, 9.292, 6.297], [3.061, 3.994, 9.851], [6.062, 10.117, 6.808], [10.09, 9.16, 5.397], [2.211, 7.657, 16.762], [6.029, 2.026, 8.924], [1.989, 4.401, 12.471], [9.2, 10.286, 6.173], [1.032, 9.451, 9.638], [1.524, 3.764, 9.396], [0.894, 9.771, 11.226], [9.614, 5.577, 7.834], [10.008, 0.084, 11.417], [4.804, 2.034, 11.382], [9.806, 2.327, 9.846], [6.267, 6.156, 8.363], [2.872, 4.547, 13.778], [4.55, 5.86, 6.453], [2.008, 0.218, 11.926], [10.116, 6.56, 5.466], [7.469, 5.895, 6.147], [5.995, 3.833, 6.924], [8.076, 2.392, 7.381], [6.369, 0.572, 9.585], [7.949, 8.706, 14.522], [9.087, 5.544, 6.258], [9.067, 1.257, 10.838], [3.85, 4.76, 8.624], [0.943, 8.288, 11.885], [0.832, 5.517, 12.348], [4.904, 6.785, 10.776], [0.302, 6.834, 11.604], [6.465, 2.39, 7.406], [8.417, 2.001, 12.097], [0.389, 6.542, 9.998], [7.973, 6.053, 12.129], [7.757, 2.056, 18.679], [7.684, 0.694, 20.238], [4.208, 0.458, 22.326], [7.7, 1.72, 23.905], [9.282, 0.47, 15.923], [0.624, 5.932, 20.174], [2.266, 3.368, 18.758], [5.946, 2.871, 24.334], [9.384, 7.11, 20.595], [6.007, 8.496, 18.971], [9.446, 4.306, 22.803], [5.998, 4.537, 20.547], [4.207, 5.708, 22.321], [9.453, 0.43, 24.28], [0.697, 0.463, 22.322], [4.202, 6.968, 23.903], [9.449, 4.532, 20.675], [7.749, 7.222, 18.578], [9.456, 8.121, 24.332], [7.703, 8.436, 22.519], [4.205, 8.435, 22.514], [4.206, 9.624, 18.96], [4.155, 4.267, 18.751], [4.201, 1.72, 23.906], [8.529, 4.078, 15.955], [4.182, 5.876, 20.091], [2.567, 1.819, 20.007], [6.047, 3.235, 18.884], [0.508, 1.932, 18.494], [0.698, 1.721, 23.904], [0.718, 9.704, 18.62], [0.697, 3.187, 22.513], [0.699, 6.971, 23.899], [2.362, 7.077, 20.114], [0.23, 6.472, 15.302], [9.414, 3.161, 19.139], [5.957, 0.43, 24.277], [4.2, 3.182, 22.511], [2.449, 5.678, 24.265], [9.453, 9.558, 22.806], [7.696, 5.714, 22.322], [2.448, 4.301, 22.8], [7.697, 3.186, 22.515], [0.692, 5.711, 22.319], [6.882, 6.843, 12.987], [2.345, 4.594, 20.574], [5.949, 7.05, 20.449], [9.421, 8.538, 19.096], [5.988, 9.813, 20.668], [2.45, 8.118, 24.331], [4.329, 7.19, 18.538], [4.253, 0.65, 20.242], [0.518, 4.495, 18.597], [5.951, 5.678, 24.278], [5.972, 3.63, 16.69], [5.95, 8.12, 24.336], [2.567, 8.458, 18.636], [5.956, 9.553, 22.808], [7.708, 0.463, 22.324], [0.762, 0.58, 20.175], [7.672, 5.937, 20.232], [5.949, 4.305, 22.805], [9.494, 1.804, 20.564], [9.448, 2.872, 24.332], [2.45, 0.429, 24.273], [7.702, 6.968, 23.907], [2.449, 2.87, 24.33], [2.929, 10.182, 16.939], [9.552, 9.832, 20.676], [0.702, 8.438, 22.509], [9.447, 5.679, 24.275], [2.453, 9.554, 22.806], [3.99, 3.063, 15.202], [2.488, 2.83, 16.841], [9.21, 6.013, 17.001], [1.148, 0.918, 16.456], [9.279, 9.386, 15.507], [2.48, 7.384, 14.02], [4.631, 0.17, 16.991], [3.895, 1.855, 12.71], [9.227, 8.479, 16.896], [6.927, 4.251, 15.43], [1.506, 2.861, 12.199], [4.855, 1.003, 15.572], [7.743, 9.748, 18.867], [5.774, 9.42, 17.034], [1.416, 7.651, 15.278], [4.37, 6.414, 13.253], [5.486, 4.82, 14.413], [0.224, 7.049, 18.492], [4.839, 1.498, 18.242], [7.03, 2.815, 14.236], [7.397, 6.254, 15.522], [0.507, 9.247, 15.023], [5.923, 1.882, 20.455], [2.404, 9.854, 20.666]]}, "notes_on_the_results": {"known_limit": "Where our DFT code holds a lanthanide's 4f shell in the core, it uses pslibrary's PAW files with an added f projector. That projector was set by agreement with VASP, so a repeat in VASP isn't wholly independent. "}, "run_times": ["melt and quench of 2 cells with the learned potential PET-MAD, 64 runs (168 atoms): 2,203 to 5,305 s each on 4 vCPUs (AMD EPYC, Intel Xeon).", "r²SCAN relaxation in our DFT code, 128 runs (168 atoms): 153 to 782 s each on 16 vCPUs (AMD EPYC, Intel Xeon).", "HSE06 single point in our DFT code, 4 runs (168 atoms): 536 to 917 s each on 16 vCPUs (AMD EPYC)."]}